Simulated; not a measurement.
{"formula": "Ti6Sn2N", "space_group": "P-3m1", "property": "relaxed structure and formation energy", "method": {"name": "r²SCAN", "program": "dft", "known_error": "On alloys and other crystals with few anions or none in our tests, it missed measured formation enthalpies by 0.05 eV per atom and volumes by 1.5% on average. Its competing phases and elements may have used one too. Put on one zero, their energies agreed within 0.13 meV per atom in nine of ten, but about one magnetic run in fifty ended in another state."}, "notes": ["A learned potential took the relaxation's first steps, and DFT finished it. No distortion of lower symmetry was looked for, except any that an order of spins or orbitals brings, so the crystal may be unstable against one.", "The values with spin–orbit coupling rest on a further run, with no atom moved and the spins started along c. All the others leave it out.", "The hull is built from a list of measured and predicted phases of these elements, in the same method. Most of those were relaxed by a learned potential and then loosely by DFT, which in a few left the potential's cell as it was.", "In our tests the cohesive energies of 22 transition metals missed by 0.4 eV per atom on average, and a compound carries its elements' errors in proportion.", "The states at the Fermi level are averaged over about 0.1 eV.", "The formation energy is relative to ω-Ti (lower in r²SCAN than its usual form), grey Sn and N₂ molecules.", "Our list of phases has no other structure of this formula, so none was compared."], "caution": "Some of these results are doubtful; see the notes after them.", "structure": {"cell": {"a": 5.913, "c": 4.803}, "sites": [["Ti", "6i", 0.1627, 0.8373, 0.2574], ["Sn", "2d", "1/3", "2/3", 0.7564], ["N", "1a", 0, 0, 0]], "relaxed_in": "r²SCAN", "before_relaxation": {"source": "a calculated one from the Open Quantum Materials Database", "space_group": "P-3m1", "cell": {"a": 5.931, "c": 4.781}, "sites": [["Ti", "6i", 0.1625, 0.8375, 0.26], ["Sn", "2d", "1/3", "2/3", 0.7576], ["N", "1a", 0, 0, 0]]}}, "values": {"formation_energy_eV_per_atom": -0.767, "energy_above_hull_meV_per_atom": 0, "cohesive_energy_eV_per_atom": 5.15, "band_gap_eV": 0.0, "states_at_fermi_level_per_eV_per_atom": 0.66, "unenhanced_sommerfeld_coefficient_mJ_per_K2_per_mol_of_atoms": 1.55, "density_g_per_cm3": 6.15, "volume_Å3_per_atom": 16.16, "magnetic_order": "antiferromagnetic", "kind_of_order_is_decided_in_this_method": false, "net_moment_μB_per_formula_unit": 0.0, "formation_energy_with_spin_orbit_eV_per_atom": -0.767, "band_gap_with_spin_orbit_eV": 0.0, "states_at_fermi_level_with_spin_orbit_per_eV_per_atom": 0.66, "dimensions_of_bonding": 3, "is_polar": false, "nearest_neighbours_Å": {"Ti–N": 2.07, "Ti–Sn": 2.96}, "neighbours": {"Ti": "1 N at 2.07 Å, 8 Ti at 2.86 to 3.03 Å and 4 Sn (2 at 2.96 and 2 at 2.97 Å)", "Sn": "12 Ti (6 at 2.96 and 6 at 2.97 Å) [anticuboctahedron]", "N": "6 Ti at 2.07 Å [NTi₆ octahedron]"}, "lowest_mixture_of_other_formulas": [{"formula": "Ti3SnN", "space_group": "Cmcm", "share_of_atoms": 0.556, "formation_energy_eV_per_atom": -1.076, "structure_is_from": "OQMD"}, {"formula": "Ti3Sn", "space_group": "Pm-3n", "share_of_atoms": 0.444, "formation_energy_eV_per_atom": -0.344, "structure_is_by_analogy": true}], "energy_above_that_mixture_meV_per_atom": -16}, "notes_on_the_results": {"notes": ["The relaxed crystal is itself among the listed phases, one from OQMD.", "The magnetic order is undecided, since the lowest states are too close to rank with confidence. Only some starts reach its moments, and DFT often gives such a metal moments that the real one lacks, so this one's may not be real."]}, "run_times": {"relaxation_and_ground_state": ["The learned potential PET-MAD, first guess at the structure, which DFT may not use (9 atoms): 10 s on 4 vCPUs (AMD EPYC).", "r²SCAN single point, 12 runs (9 atoms): from 6 s (288 k-points, light settings) to 95 s (252 k-points, spin-polarised, light settings) on 4 vCPUs, summing to 7.5 min.", "r²SCAN single point, 5 runs (spin-polarised): from 4 s (9 atoms, 252 k-points, light settings) to 13 s (18 atoms, 450 k-points) on 16 vCPUs (AMD EPYC), summing to 35 s.", "r²SCAN single point (9 atoms, 252 k-points, spin-polarised, light settings): 3 s on one H100 GPU.", "r²SCAN relaxation (9 atoms, 384 k-points, 4 steps): 8 s on 4 vCPUs (AMD EPYC 9R45).", "r²SCAN relaxation (18 atoms, 196 k-points, spin-polarised, 5 steps): 16 s on 16 vCPUs (AMD EPYC).", "r²SCAN single point with band energies (18 atoms, 450 k-points, bands at 125 k-points, spin-polarised): 56 s on 16 vCPUs (AMD EPYC).", "r²SCAN single point with density of states (18 atoms, 75 k-points, 600-point k-mesh for the density of states, spin-polarised): 3 s on one H100 GPU.", "r²SCAN+SOC single point with density of states (18 atoms, 75 k-points, 600-point k-mesh for the density of states): 3.7 min on 16 vCPUs (AMD EPYC).", "Together these used 2.0 vCPU-hours and 7 s of an H100."]}}